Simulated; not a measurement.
{"formula": "ZrTi2Ni4P4", "space_group": "Pm", "property": "band gap", "method": {"name": "HSE06, without phonons or spin–orbit coupling", "program": "dft", "known_error": "In our tests HSE06 closed several narrow gaps, of up to 0.3 eV, and an optical one of 0.75 eV. A zero can also be false where the real crystal has a lower symmetry."}, "structure": {"cell": {"a": 6.044, "b": 3.607, "c": 6.886, "beta": 90.68}, "sites": [["Zr", "1a", 0, 0, 0], ["Ti", "1b", 0.0521, 0.5, 0.6309], ["Ti", "1b", 0.5444, 0.5, 0.4885], ["Ni", "1a", 0.384, 0, 0.7559], ["Ni", "1a", 0.8812, 0, 0.3767], ["Ni", "1b", 0.1592, 0.5, 0.2602], ["Ni", "1b", 0.6645, 0.5, 0.8737], ["P", "1a", 0.2618, 0, 0.4335], ["P", "1a", 0.7549, 0, 0.6826], ["P", "1b", 0.3017, 0.5, 0.939], ["P", "1b", 0.7631, 0.5, 0.1981]], "relaxed_in": "r²SCAN", "starting_structure": "a calculated one from the Open Quantum Materials Database"}, "values": {"band_gap_eV": 0.0}, "ground_state": {"method": "r²SCAN", "program": "dft", "energy_above_hull_meV_per_atom": 49, "band_gap_eV": 0.0, "magnetic_order": "none"}, "notes_on_the_results": {"notes": ["The valence and conduction bands overlap, by at least 0.43 eV."]}, "run_times": {"this_property": ["HSE06 single point with band energies (11 atoms, 96 k-points, bands at 14 k-points): 41 s on 16 vCPUs (AMD EPYC)."]}}